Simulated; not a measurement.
{"formula": "Ca2VO3", "space_group": "Immm", "property": "lattice thermal conductivity", "of": {"temperature_K": 300}, "method": {"name": "the phonons' Boltzmann equation with three-phonon, four-phonon and isotope scattering but none by spins, and wave-like tunnelling between branches, on forces from r²SCAN+U", "program": "The DFT code, phono3py 4.13 and FourPhonon 1.3, with our own scripts for the force constants", "known_error": "In our test of r²SCAN near 300 K on 44 crystals that are bonded in three dimensions, it lay typically 13% above single crystals' measured values and 50% above polycrystals', and one in ten was off by a factor of 2. None of those was a metal or a magnet, or held hydrogen."}, "notes": ["The conductivity is a mean over directions, for the perfect lattice as it is at 0 K, whether or not that survives to this temperature.", "The force constants were fitted to the forces in 76 randomly displaced supercells, with Born charges found by perturbation theory with PBEsol+U, on the crystal as relaxed in that, with a U of 2.4 eV on V.", "The strongest bonds set the cubic forces' share, which says little of a loosely held atom.", "The carriers' medians are weighted by the heat that each mode carries, and that of the free path needn't be the product of the other two. These medians follow whichever modes still carry the heat, so more scattering can raise them.", "Branches are counted from the lowest at each wavevector.", "The phonons' mesh has 2,210 wavevectors, and a listed mode's share of the heat is that of all its equivalent wavevectors together. The modes nearest Γ also stand for the longer waves that the mesh misses, so their shares, and those of the lowest frequencies, depend on the mesh.", "Tunnelling between branches is in the conductivity, and is left out of the shares of the heat and of the medians.", "The grains' walls are taken to scatter every phonon. The values by axis within one grain include tunnelling.", "The crystal is taken as perfectly ordered, and any mixing of its elements on one kind of site, as in a solid solution, would usually lower the conductivity, and greatly if their masses differ widely.", "An element's sites are numbered in the order in which the structure lists them.", "The heat capacity and the diffusivity too are the vibrations' alone.", "Wavevectors q are in the reciprocal axes of the conventional cell.", "The remaining notes are on the crystal's structure and ground state.", "In our tests on oxides, the gap in r²SCAN with a U missed measured ones by 0.5 eV on average, and was about as often too wide as too narrow.", "r²SCAN+U can choose the wrong magnetic order, or give one to a crystal that really has none."], "caution": "The crystal's structure or ground state is in some doubt; see the notes after the results.", "structure": {"cell": {"a": 3.27, "b": 4.639, "c": 9.769}, "sites": [["Ca", "4i", 0, 0, 0.3341], ["V", "2a", 0, 0, 0], ["O", "2d", 0.5, 0, 0.5], ["O", "4j", 0.5, 0, 0.1542]], "relaxed_in": "r²SCAN+U (U = 1 eV on V)", "starting_structure": "a calculated one from the Alexandria database"}, "values": {"conductivity_W_per_m_K": 24, "conductivity_by_axis_W_per_m_K": {"a": 27, "b": 24, "c": 22}, "isotopically_pure_conductivity_W_per_m_K": 25, "conductivity_in_100_nm_grains_W_per_m_K": 12, "conductivity_by_axis_within_one_100_nm_grain_W_per_m_K": {"a": 15, "b": 12, "c": 10}, "frequency_below_which_heat_is_carried_in_100_nm_grains_cm-1": {"50%": 157, "90%": 291}, "percent_of_heat_by_the_lowest_three_branches_in_100_nm_grains": 63, "lattice_thermal_diffusivity_mm2_per_s": 8.8, "isochoric_heat_capacity_MJ_per_m3_K": 2.75, "heat_carriers": {"median_free_path_nm": 69, "median_speed_km_per_s": 4.2, "median_lifetime_ps": 15, "percent_of_heat_capacity_that_carries_half_the_heat": 0.77}, "frequency_below_which_heat_is_carried_cm-1": {"50%": 91, "90%": 243}, "percent_of_heat_by_frequency_cm-1": {"0 to 50": 31, "50 to 100": 23, "100 to 150": 17, "150 to 200": 11, "200 to 250": 9, "250 to 300": 5, "over 300": 4}, "percent_of_heat_by_branch": {"1": 47, "2": 20, "3": 13, "4": 3, "5": 3, "6": 3, "7 to 18": 11}, "modes_that_carry_the_most_heat": [{"branch": 1, "at": "q = (1/17, 0, 0)", "equivalent_wavevectors": 2, "frequency_cm-1": 26, "speed_km_per_s": 4.4, "lifetime_ps": 660, "percent_of_heat": 4.7}, {"branch": 2, "at": "q = (0, 1/13, 0)", "equivalent_wavevectors": 2, "frequency_cm-1": 24, "speed_km_per_s": 4.3, "lifetime_ps": 760, "percent_of_heat": 4.7}, {"branch": 1, "at": "q = (0, 0, 1/5)", "equivalent_wavevectors": 2, "frequency_cm-1": 29, "speed_km_per_s": 4.2, "lifetime_ps": 460, "percent_of_heat": 3.7}, {"branch": 1, "at": "q = (0, 1/13, 0)", "equivalent_wavevectors": 2, "frequency_cm-1": 23, "speed_km_per_s": 4.2, "lifetime_ps": 620, "percent_of_heat": 3.7}, {"branch": 1, "at": "q = (1/17, 0, 1/5)", "equivalent_wavevectors": 4, "frequency_cm-1": 39, "speed_km_per_s": 4.2, "lifetime_ps": 270, "percent_of_heat": 3.4}, {"branch": 1, "at": "q = (1/17, 1/13, 1/5)", "equivalent_wavevectors": 8, "frequency_cm-1": 46, "speed_km_per_s": 4.3, "lifetime_ps": 150, "percent_of_heat": 3.3}, {"branch": 2, "at": "q = (1/17, 0, 1/5)", "equivalent_wavevectors": 4, "frequency_cm-1": 40, "speed_km_per_s": 4.3, "lifetime_ps": 210, "percent_of_heat": 2.8}, {"branch": 1, "at": "q = (1/17, 2/13, 1/5)", "equivalent_wavevectors": 8, "frequency_cm-1": 62, "speed_km_per_s": 4.3, "lifetime_ps": 98, "percent_of_heat": 1.8}], "heat_capacity_weighted_anharmonic_linewidth_percent_of_frequency": 1.0, "cubic_forces_at_classical_thermal_displacements_percent_of_harmonic": 15, "four_phonon_percent_of_heat_carrying_phonons_scattering": 9, "tunnelling_percent_of_conductivity": 1}, "ground_state": {"method": "r²SCAN+U", "program": "dft", "energy_above_hull_meV_per_atom": 42, "magnetic_order": "antiferromagnetic"}, "notes_on_the_results": {"notes": ["The forces are those of the antiferromagnetic state that was calculated, at 0 K. Its spins then have less symmetry than the crystal, so the fit averages the force constants over their domains, and misses the harmonic forces by 0.8%. Heat that the spins carry is left out, and so is their scattering of phonons. That scattering would lower the lattice's part, above all where the spins are disordered. In our test at 300 K, MnF₂, MnO and MnTe, and NiO and Fe₂O₃ with a U, came out at 0.7 to 1.4 times their measured conductivities, but Cr₂O₃ at 3.4 times.", "The conductivity would be 13% higher without four-phonon scattering, and unchanged in the relaxation-time approximation.", "Our own correction for the longest sound waves, which phono3py's mesh samples poorly, gives 13% of the conductivity.", "By the fitted force constants, the lowest optical mode at Γ is 203 cm⁻¹, moving the atoms mostly along a, with 52% of its kinetic energy on V and 43% on Ca; and the lowest mode of the waves that double the cell, at the zone-boundary point q = (0, 0, 1), is 139 cm⁻¹, moving the atoms mostly along b, with 79% of its kinetic energy on Ca and 21% on O (21% on O2). A mode can be low because its atoms are heavy, so these shares needn't show which atom is held most loosely.", "A separate calculation of its harmonic spectrum, by frozen waves, found no imaginary mode at its own wavevectors.", "The remaining notes are on the crystal's structure and ground state.", "The lowest calculated mixture of competing phases rests on the fitted energy of V, with which that metal's compounds are usually off by 0.1 eV for each of its atoms, and seldom by over 0.3. Alloys and other metal-rich compounds of V are left out in r²SCAN+U, and one of them might lower the mixture."]}, "run_times": {"this_property": ["Drawing of randomly displaced supercells: 1 s on 4 vCPUs (AMD EPYC).", "r²SCAN+U single point, 76 runs (spin-polarised): from 13 s (48 atoms, 6 k-points) to 44 s (60 atoms, 9 k-points) on 16 vCPUs, summing to 25 min.", "r²SCAN+U single point, 4 runs (36 atoms, 6 k-points, spin-polarised): 28 to 30 s each on 4 vCPUs (AMD EPYC), summing to 1.9 min.", "PBEsol+U single point, 2 runs (12 atoms, spin-polarised): 11 s (4×4×4 k-mesh) and 26 s (256 k-points) on 4 vCPUs (AMD EPYC).", "PBEsol+U relaxation (12 atoms, 4×4×4 k-mesh, spin-polarised, 6 steps): 18 s on 4 vCPUs (AMD EPYC).", "PBEsol+U single point with band energies, 2 runs (12 atoms, 256 k-points, spin-polarised): 9 s (bands at 32 k-points) and 17 s (bands at 129 k-points) on 16 vCPUs (AMD EPYC).", "PBEsol+U DFPT permittivity and Born charges with their ground state (12 atoms, 96 k-points, further k-points of its own for the field's response, spin-polarised): 21 s on 16 vCPUs (AMD EPYC).", "phono3py and FourPhonon, phonon Boltzmann transport with three-phonon scattering and randomly sampled four-phonon processes, after a fit of force constants to given forces (6 atoms, 2,210 three-phonon q-points): 6.0 min on 16 vCPUs (AMD EPYC).", "Together these used 8.8 vCPU-hours."]}}